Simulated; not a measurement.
{"material": "P6₃/mmc Ru₂B₃(10-11) on Pa-3 PdAs₂(100)", "family": "joints between two conductors", "design": {"substrate": "PdAs2", "film": "Ru2B3", "fit": 1}, "method": "One abrupt interface between two stoichiometric slabs in vacuum, at 0 K, with the film strained to the substrate. Indices are on the axes of each space group's standard setting. Each crystal was relaxed beforehand in r²SCAN+rVV10 in VASP. The learned potential PET-MAD ranked its faces and endings, and with D3 chose the arrangement, and but for magnetic metals and some other magnets set the film's thinning and inner displacements and each slab's far face, which DFT holds as they are. r²SCAN+rVV10 in our DFT code (PAW, 480 eV, dipole correction) relaxed up to 6 Å on each side of the interface, and the same atoms of each slab alone, for up to three pairs of endings. The values are those of the pair with the highest work of separation less the cost of its two cuts, which is the potential's less what the bare slabs gain in DFT.", "check_against_measurements": {"summary": "The works were compared with published values for 30 pairs. The 6 pairs of solid elements, whose values rest on estimated surface energies, were 0.27 J/m² off (root mean square), but the 24 of a metal on a carbide, nitride or boride, mostly measured as liquid drops and then raised by 28% (the median by which the solid metals' calculated surface energies exceed their liquids' measured surface tensions), were 1.3 J/m² too high on average, and their differences hardly beat predicting none (1.15 against 1.26 J/m²). The work functions of 41 faces, nearly all of elements, were 0.31 eV off, and 0.11 eV too low on average. Works between other compounds, and the distance, are unchecked. About a fifth of the library was added after this comparison: most of its magnets, ordered alloys and semimetals, every crystal of over 24 atoms, and those with Pr, Nd or a noble gas.", "properties": {"work of separation": {"bar": "missed, with an error in a change of 1.18 J/m², against a bar of 0.45 and 1.44 for predicting no change", "least_change_taken_as_resolved": "1.45 J/m²"}, "contact potential": {"bar": "missed, with an error in a change of 0.41 eV, against a bar of 0.30 and 0.82 for predicting no change", "least_change_taken_as_resolved": "0.45 eV"}}}, "warnings": ["Nothing tests how far the two crystals would react in time, or whether this interface could be grown. Other faces, endings or oxygen contents can give very different values."], "caution": "Some of these results are doubtful; see the notes after them.", "substrate": {"formula": "PdAs2", "space_group": "Pa-3", "lattice_lengths_A": [6.01, 6.01, 6.01], "face": "(100)", "cells_in_the_ending": 1, "outer_planes_before_relaxing": "As₂, Pd₂ at 0.7 Å, As₂ at 1.4 Å", "on_the_relaxed_bare_face": "each element's outermost atom lies at a depth of 0.0 Å for As and 0.8 Å for Pd", "bare_work_function_eV": 5.12}, "film": {"formula": "Ru2B3", "space_group": "P6_3/mmc", "lattice_lengths_A": [2.907, 2.907, 12.76], "face": "(10-11)", "cells_in_the_ending": 1, "outer_planes_before_relaxing": "B₂, RuB at 0.5 Å, Ru₂ at 1.0 Å, RuB at 1.5 Å", "on_the_relaxed_bare_face": "each element's outermost atom lies at a depth of 0.0 Å for B and 0.4 Å for Ru", "note": "The lattice lengths are the unstrained crystal's, and the bare levels the strained film's.", "bare_work_function_eV": 5.34}, "fit": "3 cells of Ru₂B₃(10-11) on 3 of PdAs₂(100), with [1-210] along [011], in 108.4 Å² and 222 atoms; the film is strained by −2.0% and −2.5% in the plane and +1.6% along its normal", "values": {"work_of_separation_J_per_m2": 2.49, "shortest_distance_across_A": 2.19, "contact_potential_eV": 0.22}, "standard_errors": {}, "definitions": {"work_of_separation_J_per_m2": "The energy to part the interface into two relaxed slabs, with the film still strained.", "shortest_distance_across_A": "The shortest distance between an atom of the substrate and one of the film.", "contact_potential_eV": "The film's work function less the substrate's, on the bare faces that join."}, "search": ["the learned potential PET-MAD, with D3's dispersion, relaxed 32 placings of 2 pairs of endings, and has a work of separation of 2.72 J/m² for this one", "PdAs₂ ends, before relaxing and in one cell of its face, in As₂, Pd₂ at 0.7 Å, As₂ at 1.4 Å", "Ru₂B₃ ends, before relaxing and in one cell of its face, in B₂, RuB at 0.5 Å, Ru₂ at 1.0 Å, RuB at 1.5 Å"], "other_endings": ["in the same DFT with Ru₂B₃ ending in Ru, RuB at 0.5 Å, B₂ at 1.0 Å, B₂ at 1.6 Å (the cut goes through a plane of Ru₂, and leaves it partly filled, with Ru), which ranks 0.22 J/m² behind: contact potential −0.23 eV and work of separation 2.34 J/m², with a bare work function of 4.89 eV for Ru₂B₃ and B–As nearest across (its joined cell's furthest atom, of Pd, moved 2.52 Å; less sure, for a rearranged joined cell)"], "bonding": "shortest distance across 2.19 Å (B–Pd, the film's atom first); contacts within 1.17 times their covalent radii and 0.7 Å of both atoms' shortest: B–Pd 5.5 per nm² at 2.19–2.44 Å, B–As 2.8 per nm² at 2.24–2.31 Å, Ru–As 10.2 per nm² at 2.37–3.03 Å, Ru–Pd 3.7 per nm² at 2.80–2.99 Å", "structure": {"cell_A": [[6.01, 6.01, 0.0], [-12.02, 6.01, 0.0], [0.0, 0.0, 38.4]], "symbols": "As As Pd Pd As As As As Pd Pd As As As As Pd Pd As As As As Pd Pd As As As As Pd Pd As As As As Pd Pd As As As As Pd Pd As As As As Pd Pd As As As As Pd Pd As As As As Pd Pd As As As As Pd Pd As As As As Pd Pd As As B B B Ru Ru Ru Ru B B B B B B Ru Ru Ru Ru B B B B B B Ru Ru Ru Ru B B B B B B Ru Ru Ru Ru B B B B B B Ru Ru Ru Ru B B B B B B Ru Ru Ru Ru B B B B B B Ru Ru Ru Ru B B B B B B Ru Ru Ru Ru B B B B B B Ru Ru Ru Ru B B B B B B Ru Ru Ru Ru B B B B B B Ru Ru Ru Ru B B B B B B Ru Ru Ru Ru B B B B B B Ru Ru Ru Ru B B B B B B Ru Ru Ru Ru B B B B B B Ru Ru Ru Ru B B B", "substrate_atoms": 72, "positions_from_the_learned_potential_A": [[-2.23, 9.88, 7.48], [-0.78, 6.88, 7.48], [-6.06, 9.08, 8.24], [-2.96, 6.07, 8.24], [-3.69, 8.4, 8.71], [-5.33, 11.41, 8.71], [-8.31, 5.3, 10.47], [-0.71, 8.31, 10.47], [-6.0, 6.0, 11.14], [-3.02, 9.01, 11.14], [-3.71, 6.71, 11.82], [-5.3, 9.72, 11.82], [-2.33, 9.74, 13.51], [-0.71, 6.71, 13.43], [-6.01, 9.01, 14.2], [-3.02, 6.01, 14.11], [-3.71, 8.33, 14.9], [-5.24, 11.29, 14.9], [-8.2, 5.2, 17.34], [-0.78, 8.24, 16.49], [-5.89, 6.05, 17.24], [-3.06, 8.91, 17.34], [-3.55, 6.56, 17.72], [-5.36, 9.79, 17.91], [3.78, 3.87, 7.48], [-6.79, 6.88, 7.48], [-0.05, 3.07, 8.24], [-8.97, 6.07, 8.24], [2.32, 2.39, 8.71], [0.68, 5.4, 8.71], [3.71, 5.3, 10.47], [-6.72, 8.31, 10.47], [-6.0, 12.01, 11.14], [3.0, 3.0, 11.14], [-9.72, 6.71, 11.82], [0.71, 3.71, 11.82], [-8.31, 9.66, 13.48], [-6.74, 6.73, 13.47], [0.02, 2.97, 14.08], [-9.02, 6.02, 14.14], [-9.69, 8.26, 14.91], [0.72, 5.27, 14.75], [3.74, 5.23, 16.44], [-6.75, 8.27, 16.68], [5.94, 6.0, 17.24], [3.01, 3.05, 17.37], [-9.85, 6.84, 18.13], [0.61, 3.52, 17.72], [-2.23, 3.87, 7.48], [-0.78, 0.87, 7.48], [-6.06, 3.07, 8.24], [3.05, 6.07, 8.24], [-3.69, 2.39, 8.71], [-5.33, 5.4, 8.71], [-2.3, 5.3, 10.47], [-0.71, 2.3, 10.47], [0.01, 6.0, 11.14], [-3.02, 3.0, 11.14], [2.3, 6.71, 11.82], [-5.3, 3.71, 11.82], [-2.3, 3.69, 13.4], [-0.66, 0.64, 13.48], [-0.03, 9.01, 14.16], [3.03, 5.96, 14.1], [-3.73, 2.26, 14.72], [-5.35, 5.32, 14.84], [-2.22, 5.19, 16.29], [-0.78, 2.17, 16.25], [-0.03, 5.92, 17.07], [-3.01, 2.98, 17.01], [2.27, 6.7, 17.6], [-5.27, 3.73, 17.66], [-5.01, 7.91, 30.92], [-6.43, 11.32, 30.77], [-2.99, 5.89, 30.44], [-4.99, 9.89, 30.46], [-1.52, 4.42, 29.99], [-3.05, 7.95, 29.98], [4.48, 6.43, 29.54], [-1.57, 6.47, 29.61], [-6.1, 11.0, 29.05], [0.39, 4.51, 29.13], [-4.23, 9.13, 28.61], [4.24, 4.66, 28.4], [-2.32, 7.22, 28.05], [-6.28, 9.17, 27.97], [-0.83, 5.73, 27.61], [-4.38, 7.27, 27.46], [1.07, 3.83, 27.03], [-2.89, 5.79, 27.04], [-7.46, 10.35, 26.61], [-0.99, 3.89, 26.49], [-5.54, 8.44, 26.07], [4.91, 5.99, 25.92], [-3.64, 6.54, 25.53], [-5.62, 10.51, 25.51], [-2.17, 5.06, 25.09], [-3.7, 8.6, 24.96], [-0.25, 3.15, 24.54], [-2.23, 7.12, 24.52], [5.24, 5.66, 24.12], [-0.32, 5.22, 23.99], [-4.88, 9.78, 23.56], [3.61, 5.3, 23.41], [-2.99, 7.87, 23.02], [-6.94, 9.84, 23.0], [-1.5, 6.39, 22.61], [-5.05, 7.94, 22.44], [0.43, 4.48, 22.08], [-3.57, 6.47, 21.99], [3.94, 4.99, 21.57], [-1.65, 4.57, 21.5], [-6.24, 9.11, 20.96], [0.27, 2.63, 20.94], [-4.34, 7.23, 20.49], [-6.27, 11.21, 20.42], [-2.86, 5.75, 20.05], [-4.36, 9.26, 19.98], [-0.93, 3.85, 19.69], [-2.9, 7.83, 19.47], [-1.03, 0.74, 19.15], [-0.9, 5.87, 19.08], [-7.01, 5.9, 30.92], [-8.44, 9.32, 30.77], [-4.99, 3.89, 30.44], [-6.99, 7.88, 30.46], [-3.53, 2.42, 29.99], [-5.05, 5.95, 29.98], [2.47, 4.43, 29.54], [-3.57, 4.47, 29.61], [-8.11, 9.0, 29.05], [-1.61, 2.51, 29.13], [-6.23, 7.13, 28.61], [2.24, 2.66, 28.4], [-4.32, 5.21, 28.05], [-8.28, 7.17, 27.97], [-2.83, 3.72, 27.61], [-6.38, 5.27, 27.46], [-0.93, 1.82, 27.03], [-4.9, 3.79, 27.04], [-9.47, 8.35, 26.61], [-2.99, 1.88, 26.49], [-7.55, 6.44, 26.07], [2.91, 3.99, 25.92], [-5.64, 4.54, 25.53], [-7.62, 8.51, 25.51], [-4.17, 3.05, 25.09], [-5.7, 6.6, 24.96], [-2.26, 1.15, 24.54], [-4.23, 5.12, 24.52], [3.24, 3.66, 24.12], [-2.33, 3.22, 23.98], [-6.88, 7.78, 23.56], [1.6, 3.3, 23.43], [-4.98, 5.89, 23.02], [-8.94, 7.83, 23.01], [-3.5, 4.4, 22.59], [-7.05, 5.94, 22.44], [-1.58, 2.48, 22.08], [-5.57, 4.49, 22.01], [1.91, 2.98, 21.62], [-3.59, 2.57, 21.49], [-8.18, 7.09, 20.96], [4.3, 6.65, 20.86], [-6.34, 5.27, 20.47], [-8.33, 9.19, 20.47], [-4.86, 3.75, 20.11], [-6.37, 7.28, 19.89], [-2.86, 1.83, 19.56], [-4.93, 5.83, 19.45], [2.61, 4.25, 19.15], [-2.88, 3.81, 19.05], [-3.0, 9.91, 30.92], [-10.44, 7.32, 30.77], [-0.99, 7.9, 30.44], [-8.99, 5.88, 30.46], [0.48, 6.43, 29.99], [-7.05, 3.94, 29.98], [0.47, 2.43, 29.54], [0.44, 8.48, 29.61], [-10.11, 6.99, 29.05], [2.4, 6.51, 29.13], [-8.24, 5.12, 28.61], [0.24, 0.65, 28.4], [-6.32, 3.21, 28.05], [-10.29, 5.17, 27.97], [1.18, 7.73, 27.61], [-2.37, 9.28, 27.46], [3.07, 5.83, 27.03], [-0.89, 7.79, 27.04], [-11.47, 6.35, 26.61], [1.01, 5.89, 26.49], [-3.54, 10.44, 26.07], [0.9, 1.99, 25.92], [-1.64, 8.54, 25.53], [-9.62, 6.5, 25.51], [-0.16, 7.06, 25.09], [-7.71, 4.6, 24.96], [1.75, 5.15, 24.54], [-0.23, 9.13, 24.52], [1.24, 1.66, 24.13], [1.69, 7.22, 23.98], [-8.88, 5.77, 23.56], [-0.41, 1.3, 23.44], [-6.98, 3.88, 23.02], [-10.95, 5.83, 23.03], [0.52, 8.4, 22.6], [-3.04, 9.94, 22.46], [2.44, 6.48, 22.04], [-1.58, 8.45, 22.03], [-0.1, 0.96, 21.64], [0.34, 6.5, 21.51], [-4.21, 11.1, 21.02], [2.25, 4.61, 20.9], [-2.33, 9.22, 20.5], [-10.3, 7.16, 20.52], [-0.85, 7.75, 20.16], [-8.37, 5.26, 19.88], [1.14, 5.78, 19.59], [-6.9, 3.78, 19.66], [0.15, 2.02, 19.22], [1.27, 7.65, 20.41]], "relaxed_positions_A": [[-2.23, 9.88, 7.48], [-0.78, 6.88, 7.48], [-6.06, 9.08, 8.24], [-2.96, 6.07, 8.24], [-3.69, 8.4, 8.71], [-5.33, 11.41, 8.71], [-8.31, 5.3, 10.47], [-0.71, 8.31, 10.47], [-6.0, 6.0, 11.14], [-3.02, 9.01, 11.14], [-3.71, 6.71, 11.82], [-5.3, 9.72, 11.82], [-2.35, 9.72, 13.51], [-0.71, 6.7, 13.43], [-6.03, 9.01, 14.17], [-3.03, 6.0, 14.11], [-3.74, 8.31, 14.87], [-5.27, 11.29, 14.89], [-8.23, 5.2, 17.37], [-0.81, 8.27, 16.46], [-5.93, 6.06, 17.24], [-3.08, 8.91, 17.3], [-3.58, 6.57, 17.72], [-5.36, 9.8, 17.91], [3.78, 3.87, 7.48], [-6.79, 6.88, 7.48], [-0.05, 3.07, 8.24], [-8.97, 6.07, 8.24], [2.32, 2.39, 8.71], [0.68, 5.4, 8.71], [3.71, 5.3, 10.47], [-6.72, 8.31, 10.47], [-6.0, 12.01, 11.14], [3.0, 3.0, 11.14], [-9.72, 6.71, 11.82], [0.71, 3.71, 11.82], [-8.33, 9.66, 13.47], [-6.73, 6.71, 13.47], [0.0, 2.96, 14.09], [-9.03, 6.01, 14.12], [-9.7, 8.26, 14.9], [0.72, 5.27, 14.74], [3.75, 5.23, 16.4], [-6.73, 8.3, 16.6], [5.93, 6.02, 17.23], [3.03, 3.03, 17.34], [-9.87, 6.86, 18.15], [0.64, 3.61, 17.74], [-2.23, 3.87, 7.48], [-0.78, 0.87, 7.48], [-6.06, 3.07, 8.24], [3.05, 6.07, 8.24], [-3.69, 2.39, 8.71], [-5.33, 5.4, 8.71], [-2.3, 5.3, 10.47], [-0.71, 2.3, 10.47], [0.01, 6.0, 11.14], [-3.02, 3.0, 11.14], [2.3, 6.71, 11.82], [-5.3, 3.71, 11.82], [-2.31, 3.68, 13.42], [-0.66, 0.64, 13.47], [-0.04, 9.0, 14.14], [3.02, 5.96, 14.08], [-3.74, 2.25, 14.72], [-5.36, 5.3, 14.84], [-2.24, 5.2, 16.31], [-0.78, 2.21, 16.29], [-0.02, 5.96, 17.04], [-3.06, 2.98, 17.0], [2.29, 6.69, 17.62], [-5.33, 3.74, 17.67], [-4.99, 7.89, 30.94], [-6.41, 11.31, 30.79], [-2.97, 5.88, 30.46], [-4.96, 9.87, 30.48], [-1.5, 4.4, 30.01], [-3.02, 7.93, 30.0], [4.5, 6.42, 29.56], [-1.54, 6.45, 29.63], [-6.08, 10.98, 29.08], [0.41, 4.49, 29.15], [-4.21, 9.11, 28.63], [4.27, 4.64, 28.42], [-2.29, 7.2, 28.08], [-6.26, 9.16, 27.99], [-0.8, 5.71, 27.63], [-4.35, 7.26, 27.48], [1.09, 3.81, 27.05], [-2.87, 5.77, 27.06], [-7.44, 10.34, 26.64], [-0.97, 3.87, 26.51], [-5.52, 8.42, 26.09], [4.93, 5.98, 25.95], [-3.62, 6.52, 25.55], [-5.6, 10.49, 25.54], [-2.14, 5.04, 25.12], [-3.68, 8.59, 24.98], [-0.23, 3.13, 24.56], [-2.21, 7.1, 24.54], [5.26, 5.64, 24.15], [-0.3, 5.2, 24.01], [-4.87, 9.75, 23.59], [3.62, 5.29, 23.43], [-2.97, 7.86, 23.05], [-6.92, 9.82, 23.0], [-1.48, 6.37, 22.63], [-5.03, 7.93, 22.46], [0.44, 4.46, 22.11], [-3.55, 6.45, 21.99], [3.95, 4.97, 21.57], [-1.65, 4.57, 21.5], [-6.23, 9.09, 21.0], [0.29, 2.61, 21.0], [-4.31, 7.21, 20.51], [-6.25, 11.2, 20.44], [-2.82, 5.74, 20.04], [-4.35, 9.24, 19.98], [-0.9, 3.8, 19.71], [-2.85, 7.82, 19.44], [-1.0, 0.74, 19.15], [-0.9, 5.84, 19.05], [-6.99, 5.89, 30.94], [-8.41, 9.3, 30.79], [-4.97, 3.87, 30.46], [-6.97, 7.87, 30.48], [-3.5, 2.4, 30.01], [-5.03, 5.93, 30.0], [2.5, 4.41, 29.56], [-3.55, 4.45, 29.63], [-8.08, 8.98, 29.08], [-1.59, 2.49, 29.15], [-6.21, 7.11, 28.63], [2.26, 2.64, 28.42], [-4.3, 5.19, 28.08], [-8.26, 7.15, 27.99], [-2.81, 3.7, 27.63], [-6.36, 5.25, 27.48], [-0.91, 1.81, 27.05], [-4.88, 3.77, 27.06], [-9.45, 8.33, 26.64], [-2.97, 1.87, 26.51], [-7.52, 6.42, 26.09], [2.93, 3.97, 25.95], [-5.62, 4.52, 25.55], [-7.6, 8.49, 25.54], [-4.15, 3.04, 25.12], [-5.68, 6.58, 24.98], [-2.23, 1.13, 24.56], [-4.21, 5.1, 24.54], [3.27, 3.64, 24.14], [-2.31, 3.2, 24.0], [-6.86, 7.77, 23.59], [1.62, 3.29, 23.45], [-4.96, 5.87, 23.04], [-8.92, 7.82, 23.03], [-3.48, 4.38, 22.62], [-7.02, 5.93, 22.48], [-1.56, 2.46, 22.1], [-5.55, 4.46, 22.03], [1.94, 2.97, 21.64], [-3.6, 2.57, 21.49], [-8.17, 7.08, 21.01], [4.31, 6.64, 20.88], [-6.31, 5.24, 20.5], [-8.31, 9.17, 20.45], [-4.83, 3.73, 20.13], [-6.35, 7.24, 19.95], [-2.82, 1.82, 19.58], [-4.91, 5.81, 19.45], [2.58, 4.23, 19.15], [-2.86, 3.82, 19.04], [-2.98, 9.89, 30.94], [-10.42, 7.3, 30.79], [-0.96, 7.88, 30.46], [-8.97, 5.86, 30.48], [0.5, 6.41, 30.01], [-7.03, 3.93, 30.0], [0.49, 2.41, 29.56], [0.46, 8.46, 29.63], [-10.09, 6.98, 29.08], [2.42, 6.5, 29.15], [-8.21, 5.1, 28.63], [0.26, 0.64, 28.42], [-6.3, 3.19, 28.08], [-10.26, 5.15, 27.99], [1.2, 7.71, 27.63], [-2.35, 9.26, 27.48], [3.09, 5.81, 27.05], [-0.87, 7.78, 27.06], [-11.45, 6.33, 26.64], [1.04, 5.87, 26.51], [-3.52, 10.42, 26.09], [0.93, 1.97, 25.95], [-1.62, 8.52, 25.55], [-9.6, 6.49, 25.54], [-0.14, 7.04, 25.12], [-7.69, 4.58, 24.98], [1.77, 5.14, 24.56], [-0.21, 9.11, 24.54], [1.26, 1.64, 24.15], [1.7, 7.21, 24.0], [-8.86, 5.75, 23.59], [-0.39, 1.28, 23.46], [-6.97, 3.86, 23.05], [-10.93, 5.8, 23.05], [0.53, 8.38, 22.62], [-3.02, 9.92, 22.48], [2.47, 6.46, 22.07], [-1.55, 8.43, 22.04], [-0.08, 0.94, 21.67], [0.37, 6.48, 21.51], [-4.2, 11.08, 21.06], [2.25, 4.59, 20.91], [-2.31, 9.19, 20.5], [-10.28, 7.14, 20.57], [-0.81, 7.72, 20.18], [-8.35, 5.23, 19.94], [1.14, 5.73, 19.57], [-6.87, 3.75, 19.64], [0.19, 2.02, 19.29], [1.32, 7.61, 20.42]], "largest_force_eV_per_A": 0.073}, "notes_on_the_results": {"warnings": ["The joined cell has rearranged, moving an atom of B in Ru₂B₃ by 1.5 Å, and another search could end elsewhere."]}, "run_times": ["structure search with the learned potential PET-MAD and D3 (222 atoms): 584 s on 16 vCPUs (AMD EPYC).", "r²SCAN+rVV10 relaxation of a slab in our DFT code, 5 runs (72 to 222 atoms): 67 to 1,788 s each on 16 vCPUs (Intel Xeon).", "r²SCAN+rVV10 single point of a slab in our DFT code, 2 runs (222 atoms): 476 to 496 s each on 60 vCPUs (AMD EPYC, Intel Xeon).", "r²SCAN+rVV10 single point of a slab in our DFT code, 3 runs (72 to 150 atoms): 67 to 202 s each on 16 vCPUs (AMD EPYC, Intel Xeon)."]}